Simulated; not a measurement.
{"formula": "CaAl4O7", "space_group": "C2/c", "property": "point defect", "of": {"defect": "O vacancy", "site": ["O", "4e", 0, 0.4681, 0.25]}, "method": {"name": "DD-RSH-CAM supercell at one k-point, with the atoms held where r²SCAN left them after a search in PBEsol, and corrected for its size", "program": "VASP 6.6.1, with our DFT code for the band gap and the permittivities, and pydefect 0.10.1 for the correction", "known_error": "Seven anion vacancies' levels were 0.2 eV from measured ones on average."}, "notes": ["Only the nearest neighbours are listed, so longer bonds may be left out.", "In our tests on nine oxides of Zn, Cd or main-group metals, DD-RSH-CAM's gap was always wider than the measured one, by 0.7 eV on average. So this gap may be too wide, and levels may lie nearer one edge or both than is given.", "The remaining notes are on the crystal's structure and ground state.", "The gap in r²SCAN is typically 20 to 30% too narrow, by our tests."], "caution": "Some of these results are doubtful; see the notes after them.", "values": {"host_band_gap_eV": 8.29, "stable_charges": [2, 0], "further_charges_may_be_stable": true, "transition_levels": [{"charges": "+2/0", "above_valence_band_eV": 5.17, "below_conduction_band_eV": 3.12}]}, "structure": {"cell": {"a": 12.855, "b": 8.876, "c": 5.449, "beta": 106.51}, "sites": [["Ca", "4e", 0, 0.1937, 0.25], ["Al", "8f", 0.1204, 0.4405, 0.7442], ["Al", "8f", 0.1632, 0.0861, 0.8038], ["O", "4e", 0, 0.4681, 0.25], ["O", "8f", 0.1152, 0.0532, 0.0689], ["O", "8f", 0.1185, 0.2549, 0.6489], ["O", "8f", 0.1929, 0.4436, 0.0808]], "relaxed_in": "r²SCAN", "starting_structure": "a measured one from the Crystallography Open Database"}, "ground_state": {"method": "r²SCAN", "program": "our DFT code", "energy_above_hull_meV_per_atom": 3, "magnetic_order": "none"}, "notes_on_the_results": {"notes": ["Charges from +2 to 0 were calculated, in a supercell of 96 atoms whose images lie 10.4 Å apart. There, at one mean-value k-point, away from Γ, VASP relaxed ten defect structures with PBEsol, and then, with r²SCAN, the best at each charge that the defect held. A relaxation stops, often at its first step in the second functional, once it is predicted to gain under 4 meV more in the first or 8 meV in the second, and that gain is counted. One that runs out of steps may have up to 50 meV left. The size correction (after Kumagai and Oba) uses a static permittivity of 6.2 to 13.5 by axis. Of three sites it is on the one that is lowest at a charge of +2, by 0.89 and 1.45 eV in PBEsol. Its other charges were started only there, and on another site its levels may differ. Of the four sites that O has, only three were calculated.", "VASP then ran DD-RSH-CAM on three of the defect's structures and on the perfect cell, with the atoms held. Those are the states that were stable in r²SCAN or might become so, and the hybrid hasn't tested any other charge. The valence-band top is the perfect cell's highest level, moved by r²SCAN's step from its k-point to the true top, and the gap of 8.3 eV is DD-RSH-CAM's by our DFT code. DD-RSH-CAM's share of exact exchange falls from 100% at short range to 37% at long range, which is the inverse of the crystal's electronic permittivity, and is half way between at 0.3 Å.", "As the Fermi level rises through the gap, the defect's charge goes from +2 to 0. (+2/0) lies 5.17 eV above the valence-band top and 3.12 eV below the conduction-band bottom. It takes more than one electron at once (negative U), and there the charge +1 lies 0.57 eV higher. No negative state was found to be stable in the gap.", "Counting from the valence-band top, the study from r²SCAN's energies, in HSE06's gap of 5.8 eV, has (+2/0) at 3.30 eV. That puts (+2/0) 2.53 eV below HSE06's conduction-band bottom.", "At a charge of +2, one Al atom nearby moves 1.0 Å away from the site, and then has 4 O at 1.69 to 1.90 Å, while one other Al atom moves 1.0 Å away from the site. At a charge of 0, its 2 nearest Al (at first 1.76 Å away) move about 0.15 Å inwards.", "No run was made at a negative charge, since the search stops where PBEsol shows no level of the defect's own for more electrons, so such a state isn't ruled out."]}, "run_times": {"this_property": ["Our DFT code, r²SCAN DFPT permittivity and Born charges with their ground state (24 atoms, 36 k-points, further k-points of its own for the field's response): 15 s on 16 vCPUs (AMD EPYC).", "Our DFT code, RPA@r²SCAN dielectric matrix at one q-point with its ground state (24 atoms, 2 k-points, 1,243 empty bands, 150 eV screening cutoff): 21 s on 16 vCPUs (AMD EPYC).", "Our DFT code, DD-RSH-CAM single point (24 atoms, 30 k-points): 73 s on 16 vCPUs (AMD EPYC).", "Our DFT code, r²SCAN single point (24 atoms, 36 k-points): 13 s on 4 vCPUs (AMD EPYC).", "Our DFT code, HSE06 single point (24 atoms, 30 k-points): 58 s on 16 vCPUs (AMD EPYC).", "Our DFT code, r²SCAN single point with band energies (24 atoms, 60 k-points, bands at 4 k-points): 16 s on 4 vCPUs (AMD EPYC).", "Our DFT code, r²SCAN DFPT Γ-point phonons, permittivity and Born charges with their ground state (24 atoms, 36 k-points, further k-points of its own for the field's response): 36 s on 16 vCPUs (AMD EPYC).", "pydefect, finite-size charge corrections, 10 runs: 2 to 4 s each on 4 vCPUs, summing to 29 s.", "Its runs, timed or not, include those on the perfect crystal, and the semilocal search for the defect's structures."]}}